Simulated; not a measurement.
{"material": "amorphous SiO₂/largely crystalline HfO₂ with an oxide layer of 50% Ce and 50% Te", "family": "dipole layers between amorphous silica and largely crystalline hafnia", "design": {"dopant": "Ce", "codopant": "Te", "share": 50}, "added_cations_1e14_per_cm2": {"Ce": 3.63, "Te": 3.63}, "method": "Learned potentials made this structure. NEP89 quenched the two films, and PET-MAD relaxed them, and then, with every mass set to 25 u, melted the middle of the stack at 5000 K, held it at 3200 K for 4.5 ps, cooled it to 1400 K in 9 ps and then to 100 K, and relaxed it. r²SCAN at 500 eV (PAW, Γ point, dipole correction) then relaxed it for up to 12 steps, towards 0.12 eV/Å. Atoms tagged 0 stayed where the potentials put them, and those tagged 2 moved as one body. The undoped stacks' and crystalline oxides' values were calculated beforehand in the DFT code, with the same PAW files. A threshold shift is the vacuum step of a blank, which is the same stack with a layer of HfO₂, less this stack's.", "check_against_measurements": "This method missed its check: for six elements, differences between mean shifts were 0.32 V off, where 0.25 was allowed and predicting no change gives 0.44. That supports a large change's direction, and not its size. The other quantities are unchecked. No measured shift was compared for Ce. No measured shift was compared for Te.", "limits": "There is no silicon channel, gate metal or fixed charge, and the layer was put at the interface by hand. The potentials have no explicit long-range electrostatics. PET-MAD's energies favour large dipoles more than r²SCAN's do, so it probably exaggerates differences between layers. The slab's free faces can set its gap. The melt's height is fixed by an assumed volume for each oxide, which the added thickness mostly repeats.", "note": "This is one small glass. Its step scatters from glass to glass by 0.6 to 1.2 V, depending on the layer, so only the mean of many is a prediction. A state's shares are as the DFT code divides it among the atoms, and another division would give other shares.", "zero_of_the_shifts": "The blank only adds HfO₂ to HfO₂, which should shift nothing, yet its vacuum step lies 0.26 ± 0.05 V from that of the stack with no layer, for an unknown cause. So the zero of these shifts is unsure by about that much, and those from the blank were mostly more negative than the measured ones.", "threshold_shift_of_all_cells_V": {"mean": -0.607, "standard_error": 0.07, "cells": 121, "mean_from_the_stack_with_no_layer": -0.352}, "r2SCAN": {"vacuum_step_hafnia_less_silica_eV": -0.674, "slab_gap_eV": 1.53, "highest_filled_state_shares": {"O": 0.95, "Si": 0.0, "Hf": 0.05, "Ce": 0.0, "Te": 0.0}, "lowest_empty_state_shares": {"O": 0.04, "Si": 0.0, "Hf": 0.0, "Ce": 0.96, "Te": 0.0}, "threshold_shift_V": -0.897, "largest_force_left_eV_per_angstrom": 0.05, "dopants": {"Ce": {"effective_coordination_number": 4.55, "oxygen_bond_angstrom": 2.193, "share_of_its_oxygens_on_Si": 0.22, "share_of_its_oxygens_on_Hf": 0.61}, "Te": {"effective_coordination_number": 3.3, "oxygen_bond_angstrom": 1.929, "share_of_its_oxygens_on_Si": 0.36, "share_of_its_oxygens_on_Hf": 0.5}}, "Si_O_Si_bridges": 42, "oxygens_on_one_Si": 12, "O_O_bonds": 0}, "structure_from_the_learned_potentials": {"cell_angstrom": [10.5, 10.5, 30.0], "elements": "O Si Si O O Si Si O O Si O O O O O O Si Si O O O O O Si O O O O O Si O O Si Si Si O O O O O Si O Si O O Si O Si O O O O O O Si Si Si O Si O Si O O O O O Si Si Si O O O O O O O Hf O O Hf Hf O Hf O Hf O O Hf O O O Hf O O Hf O Hf O O Hf O O O O Hf O O O Hf Hf O O O Hf O Hf O Hf O O O Hf O Hf O Hf O O O Hf O O Hf O O Hf O Hf O O O Hf O O O O O O O O O O O O Ce Ce O Ce O O Te Te O Ce Te Te O O", "tags": "011101101001001000001100111100000101100011010011010001100011010011011000122121121211212112122221111211222212211222212111211221121211122122112122111111111111111111111111", "positions_angstrom": [[3.617, 1.126, 7.46], [9.319, 2.506, 10.909], [8.074, 1.749, 13.471], [8.36, 0.234, 13.966], [2.63, 7.328, 5.633], [6.194, 5.277, 13.945], [2.738, 2.17, 11.502], [6.095, 4.151, 5.87], [7.402, 3.377, 17.918], [1.507, 3.139, 6.256], [9.418, 0.23, 6.087], [2.95, 6.002, 12.207], [2.141, 4.634, 6.017], [0.182, 6.115, 6.079], [6.001, 3.063, 10.324], [10.441, 2.784, 5.924], [6.279, 2.517, 6.06], [1.749, 6.162, 6.409], [7.219, 9.412, 6.938], [8.988, 1.961, 8.01], [1.993, 0.99, 12.273], [6.704, 1.728, 12.564], [2.459, 2.173, 5.359], [8.832, 9.543, 7.04], [5.862, 4.152, 12.829], [4.582, 7.963, 11.284], [9.572, 9.159, 11.215], [9.25, 2.406, 12.508], [9.32, 8.074, 6.643], [2.61, 7.685, 8.729], [4.846, 8.746, 6.4], [6.202, 2.205, 7.659], [6.778, 5.261, 6.86], [2.241, 8.922, 14.429], [9.443, 6.507, 7.015], [10.468, 1.439, 10.186], [9.037, 6.485, 11.251], [1.699, 2.822, 7.851], [9.465, 6.393, 8.646], [7.808, 2.2, 5.608], [1.59, 5.147, 11.896], [6.475, 6.435, 10.565], [3.26, 8.761, 6.176], [1.96, 8.379, 10.046], [5.09, 1.649, 5.344], [9.194, 1.832, 6.385], [2.859, 1.65, 9.952], [4.062, 7.144, 12.592], [9.324, 9.931, 8.538], [5.314, 6.561, 13.433], [3.969, 6.852, 9.042], [2.619, 8.9, 7.654], [6.53, 4.688, 8.36], [7.88, 2.631, 14.794], [5.727, 2.851, 11.909], [3.077, 2.262, 8.487], [6.088, 8.315, 7.306], [6.265, 6.781, 6.816], [9.796, 5.614, 10.088], [1.998, 3.6, 11.593], [3.602, 1.123, 5.829], [4.227, 2.296, 12.11], [8.343, 5.433, 6.516], [1.749, 6.509, 8.017], [7.918, 8.058, 13.18], [0.859, 5.67, 10.522], [5.746, 3.326, 8.737], [9.214, 0.91, 9.199], [5.264, 7.285, 9.96], [5.972, 8.356, 8.939], [3.092, 10.142, 5.326], [4.138, 3.494, 8.587], [1.317, 4.284, 18.887], [0.26, 7.98, 22.65], [0.308, 9.731, 24.605], [3.013, 10.271, 15.052], [1.674, 9.73, 23.13], [3.926, 1.335, 19.745], [1.507, 9.898, 21.008], [6.923, 2.723, 23.149], [7.803, 9.109, 15.0], [5.512, 0.978, 22.66], [8.717, 6.773, 17.883], [1.575, 2.803, 20.946], [9.515, 4.474, 24.241], [6.725, 5.822, 18.221], [8.367, 9.727, 24.67], [0.17, 4.488, 20.518], [1.884, 7.869, 15.562], [8.034, 4.473, 22.862], [6.811, 6.168, 20.994], [6.923, 6.224, 23.148], [3.11, 9.728, 24.665], [8.369, 6.227, 24.67], [1.674, 2.729, 23.128], [6.956, 9.672, 20.888], [8.279, 9.854, 19.055], [9.708, 8.213, 18.89], [9.367, 4.015, 10.287], [6.926, 9.725, 23.144], [1.491, 1.144, 19.009], [4.566, 9.446, 20.15], [5.553, 2.723, 24.621], [5.507, 4.472, 22.662], [1.673, 6.23, 23.13], [2.789, 7.98, 22.846], [9.528, 9.95, 20.687], [8.037, 7.975, 22.857], [9.513, 7.976, 24.24], [0.004, 1.202, 20.545], [9.4, 2.868, 20.536], [5.509, 7.968, 22.662], [8.368, 2.723, 24.674], [9.515, 0.976, 24.239], [5.554, 6.221, 24.621], [2.827, 9.969, 19.406], [0.257, 4.478, 22.649], [4.916, 5.342, 17.283], [10.227, 2.777, 16.836], [0.448, 6.409, 17.509], [0.31, 2.729, 24.606], [1.001, 4.569, 16.876], [2.029, 8.014, 19.456], [4.256, 4.477, 24.243], [5.552, 9.725, 24.611], [0.374, 8.173, 20.54], [4.483, 4.018, 18.733], [2.791, 0.977, 22.844], [9.184, 5.392, 19.41], [4.256, 7.976, 24.243], [5.362, 1.305, 16.018], [2.628, 9.501, 17.558], [5.735, 0.784, 20.481], [2.787, 4.482, 22.846], [0.309, 6.227, 24.607], [2.301, 7.447, 17.469], [0.262, 0.983, 22.648], [4.257, 0.976, 24.241], [6.832, 0.779, 18.814], [7.278, 8.185, 18.538], [8.04, 0.975, 22.854], [2.86, 2.922, 19.106], [3.11, 2.728, 24.657], [3.11, 6.23, 24.662], [3.37, 8.343, 13.41], [5.701, 5.004, 15.464], [4.283, 7.073, 18.076], [9.66, 0.851, 18.494], [9.973, 4.948, 15.558], [8.525, 7.365, 15.919], [2.828, 5.418, 16.705], [7.84, 5.4, 13.866], [8.141, 1.492, 10.282], [8.181, 10.088, 16.734], [1.051, 9.75, 11.433], [5.742, 7.653, 19.991], [0.532, 5.179, 13.121], [7.596, 1.768, 16.746], [0.973, 6.268, 21.047], [2.253, 2.596, 17.151], [0.721, 1.218, 17.173], [7.928, 8.053, 11.299], [6.599, 2.552, 21.01], [7.241, 4.224, 19.834], [9.569, 6.161, 14.212], [4.786, 0.338, 14.548], [5.836, 9.287, 14.956], [0.938, 9.232, 13.536]]}, "structure_after_r2SCAN": {"cell_angstrom": [10.5, 10.5, 30.0], "elements": "O Si Si O O Si Si O O Si O O O O O O Si Si O O O O O Si O O O O O Si O O Si Si Si O O O O O Si O Si O O Si O Si O O O O O O Si Si Si O Si O Si O O O O O Si Si Si O O O O O O O Hf O O Hf Hf O Hf O Hf O O Hf O O O Hf O O Hf O Hf O O Hf O O O O Hf O O O Hf Hf O O O Hf O Hf O Hf O O O Hf O Hf O Hf O O O Hf O O Hf O O Hf O Hf O O O Hf O O O O O O O O O O O O Ce Ce O Ce O O Te Te O Ce Te Te O O", "tags": "011101101001001000001100111100000101100011010011010001100011010011011000122121121211212112122221111211222212211222212111211221121211122122112122111111111111111111111111", "positions_angstrom": [[3.617, 1.126, 7.46], [9.273, 2.485, 10.919], [8.011, 1.731, 13.473], [8.224, 0.217, 14.011], [2.63, 7.328, 5.633], [6.121, 5.261, 13.869], [2.705, 2.152, 11.485], [6.095, 4.151, 5.87], [7.081, 3.274, 17.823], [1.507, 3.139, 6.256], [9.418, 0.23, 6.087], [2.904, 6.015, 12.131], [2.141, 4.634, 6.017], [0.182, 6.115, 6.079], [5.999, 3.044, 10.309], [10.441, 2.784, 5.924], [6.279, 2.517, 6.06], [1.749, 6.162, 6.409], [7.219, 9.412, 6.938], [8.988, 1.961, 8.01], [1.939, 0.999, 12.274], [6.67, 1.716, 12.535], [2.459, 2.173, 5.359], [8.832, 9.543, 7.04], [5.754, 4.144, 12.764], [4.563, 7.995, 11.262], [9.527, 9.163, 11.207], [9.222, 2.335, 12.514], [9.32, 8.074, 6.643], [2.61, 7.685, 8.729], [4.846, 8.746, 6.4], [6.202, 2.205, 7.659], [6.778, 5.261, 6.86], [2.133, 8.884, 14.366], [9.443, 6.507, 7.015], [10.439, 1.449, 10.184], [9.032, 6.494, 11.228], [1.699, 2.822, 7.851], [9.465, 6.393, 8.646], [7.808, 2.2, 5.608], [1.56, 5.135, 11.842], [6.456, 6.442, 10.576], [3.26, 8.761, 6.176], [1.942, 8.354, 10.038], [5.09, 1.649, 5.344], [9.194, 1.832, 6.385], [2.819, 1.627, 9.935], [4.005, 7.15, 12.538], [9.324, 9.931, 8.538], [5.24, 6.557, 13.388], [3.969, 6.852, 9.042], [2.619, 8.9, 7.654], [6.53, 4.688, 8.36], [7.803, 2.648, 14.763], [5.684, 2.822, 11.879], [3.077, 2.262, 8.487], [6.088, 8.315, 7.306], [6.265, 6.781, 6.816], [9.766, 5.592, 10.078], [2.003, 3.596, 11.574], [3.602, 1.123, 5.829], [4.204, 2.223, 12.067], [8.343, 5.433, 6.516], [1.749, 6.509, 8.017], [7.817, 8.058, 13.101], [0.839, 5.623, 10.456], [5.746, 3.326, 8.737], [9.193, 0.908, 9.197], [5.254, 7.296, 9.959], [5.972, 8.356, 8.939], [3.092, 10.142, 5.326], [4.138, 3.494, 8.587], [1.206, 4.237, 18.778], [0.093, 7.894, 22.523], [0.142, 9.645, 24.478], [2.909, 10.224, 14.985], [1.508, 9.643, 23.003], [3.767, 1.242, 19.588], [1.343, 9.812, 20.877], [6.756, 2.636, 23.021], [7.672, 9.027, 14.959], [5.345, 0.891, 22.533], [8.541, 6.689, 17.794], [1.415, 2.707, 20.81], [9.348, 4.387, 24.113], [6.593, 5.735, 18.12], [8.2, 9.641, 24.543], [0.04, 4.405, 20.39], [1.768, 7.782, 15.442], [7.868, 4.386, 22.734], [6.661, 6.083, 20.868], [6.756, 6.137, 23.021], [2.943, 9.641, 24.537], [8.202, 6.14, 24.543], [1.507, 2.642, 23.0], [6.78, 9.58, 20.759], [8.103, 9.767, 18.955], [9.529, 8.122, 18.784], [9.312, 4.001, 10.317], [6.76, 9.638, 23.017], [1.321, 1.05, 18.871], [4.376, 9.353, 20.081], [5.386, 2.636, 24.494], [5.341, 4.386, 22.535], [1.506, 6.143, 23.003], [2.622, 7.893, 22.719], [9.362, 9.869, 20.576], [7.871, 7.888, 22.73], [9.346, 7.889, 24.113], [-0.161, 1.116, 20.432], [9.245, 2.794, 20.424], [5.342, 7.882, 22.534], [8.201, 2.636, 24.546], [9.349, 0.89, 24.112], [5.387, 6.135, 24.494], [2.666, 9.892, 19.275], [0.091, 4.392, 22.521], [4.79, 5.247, 17.189], [10.038, 2.757, 16.832], [0.314, 6.329, 17.386], [0.144, 2.642, 24.478], [0.878, 4.505, 16.763], [1.848, 7.94, 19.311], [4.09, 4.39, 24.115], [5.386, 9.639, 24.484], [0.213, 8.087, 20.416], [4.314, 3.953, 18.64], [2.625, 0.891, 22.717], [9.044, 5.294, 19.284], [4.09, 7.889, 24.115], [5.242, 1.255, 15.803], [2.546, 9.391, 17.433], [5.553, 0.697, 20.362], [2.621, 4.395, 22.719], [0.142, 6.14, 24.479], [2.182, 7.355, 17.356], [0.096, 0.896, 22.521], [4.091, 0.889, 24.114], [6.646, 0.679, 18.694], [7.096, 8.097, 18.437], [7.873, 0.889, 22.726], [2.706, 2.839, 18.98], [2.944, 2.642, 24.53], [2.944, 6.144, 24.534], [3.281, 8.343, 13.341], [5.631, 4.974, 15.381], [4.156, 6.97, 17.987], [9.483, 0.79, 18.393], [9.886, 4.86, 15.399], [8.413, 7.285, 15.818], [2.712, 5.325, 16.577], [7.764, 5.377, 13.732], [8.106, 1.47, 10.27], [8.042, 9.989, 16.684], [1.003, 9.766, 11.394], [5.565, 7.577, 19.898], [0.473, 5.175, 13.036], [7.424, 1.678, 16.654], [0.829, 6.184, 20.916], [2.069, 2.52, 17.031], [0.516, 1.184, 17.071], [7.908, 8.046, 11.24], [6.434, 2.458, 20.885], [7.122, 4.125, 19.742], [9.491, 6.116, 14.116], [4.673, 0.205, 14.407], [5.705, 9.194, 14.953], [0.843, 9.224, 13.467]]}, "run_times": ["melt and quench of 2 cells with the learned potential PET-MAD, 64 runs (168 atoms): 3,313 to 7,117 s each on 4 vCPUs (AMD EPYC).", "r²SCAN relaxation, 127 runs (168 atoms): 425 to 18,325 s each on 16 vCPUs (AMD EPYC, Intel Xeon).", "HSE06 single point, 4 runs (168 atoms): 764 to 3,109 s each on 16 vCPUs (AMD EPYC, Intel Xeon)."]}